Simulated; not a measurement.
{"formula": "Sr4AlRuO8", "space_group": "Cmmm", "property": "altermagnetism and spin splitting", "method": {"name": "r²SCAN", "program": "dft", "known_error": "Its classing of a given order agreed with a second analysis for all 137 antiferromagnets in our tests, so it is as sure as the calculated order and structure."}, "notes": ["The remaining notes are on the crystal's structure and ground state.", "r²SCAN can choose the wrong magnetic order, or give one to a crystal that really has none."], "caution": "The crystal's structure or ground state is in some doubt; see the notes after the results.", "values": {"is_altermagnet": false, "largest_spin_moment_within_a_sphere_μB": 1.48}, "structure": {"cell": {"a": 5.434, "b": 12.527, "c": 5.431}, "sites": [["Sr", "4i", 0, 0.3528, 0], ["Sr", "4j", 0, 0.1435, 0.5], ["Al", "2a", 0, 0, 0], ["Ru", "2c", 0.5, 0, 0.5], ["O", "4i", 0, 0.1541, 0], ["O", "4j", 0, 0.3408, 0.5], ["O", "8o", 0.2486, 0, 0.249]], "relaxed_in": "r²SCAN", "starting_structure": "a calculated one, made by putting other elements into a structure from the Materials Project or the Crystallography Open Database and relaxing it with the learned potential PET-OMat"}, "ground_state": {"method": "r²SCAN", "program": "dft", "energy_above_hull_meV_per_atom": 0, "magnetic_order": "antiferromagnetic"}, "notes_on_the_results": {"notes": ["In the calculated order, spins are opposed in all of the Ru–Ru pairs at 5.43 Å and in half at 6.83 Å. The real crystal's pattern can be another.", "It isn't an altermagnet, since a translation takes one spin's atoms to the other's, which makes the two spins' bands the same at every k-point. None of the orders that were searched is one.", "The remaining notes are on the crystal's structure and ground state.", "Without a U, the gap in r²SCAN of a compound with moments on an open d shell can be several times too narrow.", "The ground state leaves out spin–orbit coupling, which is strong on Ru, and can change or remove the moments, and with them the order and any gap."]}}